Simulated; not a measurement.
{"formula": "LaAl4", "space_group": "I4/mmm", "property": "phonon spectrum", "method": {"name": "harmonic phonons by finite displacements in r²SCAN", "program": "Our DFT code for the forces and phonopy 4.13 for the interpolation, with our own scripts for the force constants and sums", "known_error": "In our tests on crystals that r²SCAN makes metals without moments, the entropy at 298 K was typically 2% from the measured one and at worst 13% too low (13 crystals), the highest optical frequency at Γ, without any longitudinal shift, typically 4% and at worst 14% (14), and the zone's boundary wasn't tested."}, "notes": ["The force constants are from frozen waves at 10 distinct wavevectors, on a superlattice that is at least 12 Å across.", "The electrons are smeared by 0.15 eV, which weakens any anomaly that comes from the Fermi surface.", "The sums over the modes are given whether or not the crystal survives to each temperature, and leave out anharmonicity, thermal expansion and the electrons' part.", "The k-points can move a metal's low modes far: in our tests a denser mesh raised one by half in one metal, and made a large imaginary one real in another.", "An instability that the Fermi surface causes between the calculated wavevectors could be missed, as could a weak one to a uniform strain.", "The Debye temperature is that of a Debye spectrum with the same mean frequency, and can lie far from the usual one, which rests on the sound waves.", "The dispersion's lines are in the reciprocal axes of the conventional cell, and run from Γ up to the wave that doubles the primitive cell. A point with * is interpolated, which is least sure for the lowest branches, and can make a real mode imaginary.", "Wavevectors q are in the reciprocal axes of the conventional cell."], "structure": {"cell": {"a": 4.366, "c": 11.133}, "sites": [["La", "2a", 0, 0, 0], ["Al", "4d", 0, 0.5, 0.25], ["Al", "4e", 0, 0, 0.3846]], "relaxed_in": "r²SCAN", "starting_structure": "a calculated one from the Materials Project"}, "values": {"has_imaginary_modes": false, "highest_frequency_cm-1": 386, "optical_frequencies_at_gamma_cm-1": [111, 111, 115, 134, 134, 252, 305, 305, 322, 323, 323, 369], "frequencies_at_zone_boundary_cm-1": {"q = (0, 0, 1)": [42, 42, 86, 118, 118, 129, 129, 208, 242, 253, 303, 303, 322, 322, 386], "q = (1/2, 1/2, 0)": [66, 81, 94, 97, 149, 155, 195, 232, 232, 266, 272, 308, 323, 325, 385], "q = (1/2, 0, 1/2)": [74, 96, 102, 103, 122, 123, 180, 193, 207, 293, 307, 311, 314, 325, 376]}, "dispersion_cm-1": {"(ζ, 0, 0)": {"ζ = 0": [0, 0, 0, 111, 111, 115, 134, 134, 252, 305, 305, 322, 323, 323, 369], "ζ = 1/4*": [56, 61, 83, 102, 120, 126, 149, 154, 233, 307, 312, 316, 319, 322, 371], "ζ = 1/2": [77, 98, 103, 116, 121, 126, 170, 197, 212, 290, 310, 314, 315, 321, 379], "ζ = 3/4*": [76, 76, 84, 124, 127, 130, 156, 199, 230, 259, 307, 317, 317, 319, 385], "ζ = 1": [42, 42, 86, 118, 118, 129, 129, 208, 242, 253, 303, 303, 322, 322, 386]}, "(ζ, ζ, 0)": {"ζ = 0": [0, 0, 0, 111, 111, 115, 134, 134, 252, 305, 305, 322, 323, 323, 369], "ζ = 1/8*": [37, 39, 70, 99, 126, 133, 135, 137, 242, 302, 313, 319, 319, 325, 370], "ζ = 1/4": [62, 69, 84, 100, 142, 145, 151, 179, 229, 292, 305, 315, 323, 325, 375], "ζ = 3/8*": [69, 76, 89, 98, 149, 152, 181, 215, 228, 276, 285, 311, 323, 326, 381], "ζ = 1/2": [66, 81, 94, 97, 149, 155, 195, 232, 232, 266, 272, 308, 323, 325, 385]}, "(0, 0, ζ)": {"ζ = 0": [0, 0, 0, 111, 111, 115, 134, 134, 252, 305, 305, 322, 323, 323, 369], "ζ = 1/4*": [21, 21, 38, 109, 109, 122, 135, 135, 252, 304, 304, 312, 323, 323, 373], "ζ = 1/2": [36, 36, 66, 109, 109, 135, 135, 146, 252, 290, 304, 304, 322, 322, 379], "ζ = 3/4*": [42, 42, 81, 113, 113, 132, 132, 182, 253, 262, 303, 303, 322, 322, 384], "ζ = 1": [42, 42, 86, 118, 118, 129, 129, 208, 242, 253, 303, 303, 322, 322, 386]}}, "density_of_states": {"bin_width_cm-1": 20, "percent_of_modes": [0, 0, 2, 8, 10, 6, 10, 6, 4, 4, 3, 5, 1, 3, 5, 15, 10, 0, 4, 3]}, "mean_frequency_cm-1": 207, "mean_frequency_by_element_cm-1": {"La": 88, "Al": 237}, "debye_temperature_of_the_mean_frequency_K": 398, "widest_gap_cm-1": 43, "branch_groups": [{"branches": 14, "range_cm-1": [0, 326], "kinetic_energy_percent": {"Al": 79, "La": 21}}, {"branches": 1, "range_cm-1": [369, 386], "kinetic_energy_percent": {"Al": 100}}], "zero_point_energy_meV_per_atom": 38.6, "vibrational_free_energy_meV_per_atom": {"50 K": 38, "100 K": 35, "200 K": 19, "298 K": -7, "600 K": -129, "1000 K": -350}, "vibrational_entropy_J_per_K_mol_atoms": {"50 K": 2.9, "100 K": 9.4, "200 K": 21.2, "298 K": 29.8, "600 K": 46.4, "1000 K": 58.9}, "isochoric_heat_capacity_J_per_K_mol_atoms": {"50 K": 6.0, "100 K": 13.2, "200 K": 20.3, "298 K": 22.6, "600 K": 24.3, "1000 K": 24.7}, "isochoric_specific_heat_at_298_K_J_per_g_K": 0.458, "mean_on_site_force_constant_N_per_m": {"La": 69, "Al": 103}, "rms_displacement_along_one_axis_at_298_K_Å": {"La": 0.094, "Al": 0.103}, "rms_displacement_along_one_axis_at_0_K_Å": {"La": 0.039, "Al": 0.057}, "rms_displacement_by_axis_at_298_K_Å": {"La": {"c": 0.102, "perpendicular to c": 0.09}, "Al": {"c": 0.099, "perpendicular to c": 0.105}}}, "ground_state": {"method": "r²SCAN", "program": "our DFT code", "energy_above_hull_meV_per_atom": 5, "magnetic_order": "none"}, "repeats": [{"of": "harmonic phonons", "report": ["VASP repeated the harmonic phonons with r²SCAN, on our DFT code's structure, at 9 of its 10 wavevectors, Γ among them. The other wavevectors have our DFT code's force constants, corrected by the difference between the codes.", "Stability of the harmonic phonons in r²SCAN: no mode is imaginary at the wavevectors that were calculated, and the interpolation finds none between them, though it can miss a weak instability to a uniform strain.", "At Γ the optical modes are at 111 (×2), 115, 134 (×2), 252, 304 (×2), 321, 323 (×2) and 369 cm⁻¹. The whole spectrum's top is 385 cm⁻¹.", "On the zone's boundary, where a wave doubles the cell, the lowest mode at each point is 42 cm⁻¹ at q = (0, 0, 1), 66 cm⁻¹ at q = (1/2, 1/2, 0) and 74 cm⁻¹ at q = (1/2, 0, 1/2). The softest has 67% of its kinetic energy on La and 33% on Al, and moves the atoms mostly perpendicular to c. La moves furthest. Here q is in the reciprocal axes of the conventional cell.", "Branches, with each element's share of their kinetic energy: 14 from 0 to 325 cm⁻¹ (79% Al, 21% La); 1 from 369 to 385 cm⁻¹ (100% Al). The gap between them is 44 cm⁻¹ wide, and the frequency of its upper edge is 1.13 times that of its lower edge.", "The mean frequency is 207 cm⁻¹. By element it is 88 for La and 237 for Al. At 298 K the root-mean-square displacement along one axis, averaged over all directions, is 0.094 Å for La and 0.103 Å for Al.", "The zero-point energy is 38.5 meV per atom, and the vibrational free energy, with it, is −8 meV per atom at 298 K, −130 at 600 K and −350 at 1000 K. At 298 K the entropy is 29.9 and the heat capacity at constant volume 22.6 J/(K·mol of atoms), which is 91% of 3R. These leave out anharmonicity, thermal expansion and the electrons' part.", "For this check both codes moved the atoms by about 0.025 Å, and not the first run's 0.003, so our test by energy that the electrons kept their state is looser. VASP's energy at rest isn't tested, since the codes' energies can't be compared. An instability that VASP would find at a wavevector that it didn't repeat can be missed.", "VASP repeated the forces on our DFT code's structure, and only at some wavevectors, by which our DFT code's were corrected at the rest."], "run_times": {"this_calculation": ["Our DFT code, r²SCAN single point, 32 runs: from 12 s (10 atoms, 512 k-points) to 58 s (20 atoms, 256 k-points) on 16 vCPUs (AMD EPYC), summing to 15 min.", "phonopy, phonon spectrum and thermal properties from given force constants (5 atoms): 2 s on 4 vCPUs (AMD EPYC)."]}}], "notes_on_the_results": {"notes": ["The zone's boundary is listed only where a wave doubles the cell. The softest mode there has 67% of its kinetic energy on La and 33% on Al, and moves the atoms mostly perpendicular to c. La moves furthest."]}, "run_times": {"this_property": ["Our DFT code, r²SCAN single point (5 atoms, 1,024 k-points): 14 s on 4 vCPUs (AMD EPYC).", "Our DFT code, r²SCAN single point, 35 runs: from 15 s (5 atoms, 1,024 k-points) to 64 s (20 atoms, 256 k-points) on 16 vCPUs (AMD EPYC), summing to 21 min.", "phonopy, phonon spectrum and thermal properties from given force constants (5 atoms): 2 s on 4 vCPUs (AMD EPYC).", "phonopy, phonon density of states from given force constants (5 atoms): 2 s on 4 vCPUs (AMD EPYC).", "phonopy, phonon dispersion from given force constants (5 atoms): 2 s on 4 vCPUs (AMD EPYC).", "Together these used 5.8 vCPU-hours."]}}